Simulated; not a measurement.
{"formula": "RbNa3Pa4O12", "space_group": "Im-3", "property": "orbital make-up of the electronic states", "method": {"name": "r²SCAN, with Löwdin's projections of the states", "program": "our DFT code", "known_error": "In our tests on 61 crystals, our DFT code and VASP agreed within 0.05 eV on a centre and 1 point on a share nine times in ten, but another choice of orbitals often changes a share by 10 to 60% of itself, and typically moves a centre by 0.1 eV, or by 0.3 for an early metal's d and 0.7 for a metal's p."}, "notes": ["Our DFT code projects the states on free atoms' orbitals, made orthogonal by Löwdin's method, and our own script averages over energy, so counts and shares are approximate.", "A shell's centre is the mean energy of the middle 80% of its filled states, over all its element's atoms, and its marks are the means around their 10% and 90% points. Its count includes its share of the bonds, so a formally empty shell has one too.", "What a shell has below the lowest energy that is counted, as in the 2s bands of N, O and F, is left out, so its count can be short.", "Energies are from the valence-band top, and states are counted down to −12 eV, or −17 for Rb 4p. A shell may have gaps between its marks, so its centre is a mean and needn't be a level. Weight in a distant band can pull a mark far out, and the centre too.", "In reality the 5f states of Pa are much changed by spin–orbit coupling and by correlation, which are left out, so their figures are only a rough guide.", "The shares of the highest filled and the lowest empty state are means over any states that are degenerate with them. Those within 0.3 eV can differ, since a flatter band nearby can outweigh that state.", "The rest of the states lies in shells that aren't named, such as most elements' outer s, or in no orbital, as between the atoms. Most metals' empty p shells aren't projected on, so their neighbours' counts and shares take in part of that weight.", "The d shell of Pa is wide enough to take in part of the neighbours' states, so its weight in the filled states can be too high.", "These states are calculated without spin–orbit coupling, which would split Rb 4p.", "The remaining notes are on the crystal's structure and ground state.", "Few compounds of Pa have been made, so a missing competing phase is likelier than usual.", "Where empty 5f levels set the gap, that in r²SCAN can be far narrower than a hybrid functional's, and we haven't tested it against measurement.", "With spin–orbit coupling a gap in r²SCAN is usually too narrow, so it needn't be nearer the real one than the gap without."], "values": {"filled_shells": {"Rb 4p": {"electrons_per_atom": 5.9, "centre_eV": -8.94, "lower_mark_eV": -9.0, "upper_mark_eV": -8.3}, "Pa 6d": {"electrons_per_atom": 1.6, "centre_eV": -2.77, "lower_mark_eV": -3.7, "upper_mark_eV": -1.5}, "Pa 5f": {"electrons_per_atom": 1.5, "centre_eV": -1.55, "lower_mark_eV": -2.7, "upper_mark_eV": -0.5}, "O 2p": {"electrons_per_atom": 4.7, "centre_eV": -1.76, "lower_mark_eV": -3.3, "upper_mark_eV": -0.5}}, "shares_within_0.3_eV_of_the_valence_band_top_percent": {"O 2p": 79, "Pa 5f": 10, "Pa 6d": 2, "the rest": 10}, "shares_within_0.3_eV_of_the_conduction_band_bottom_percent": {"Pa 5f": 99}, "shares_of_the_highest_filled_state_percent": {"O 2p": 81, "Pa 5f": 7, "the rest": 12}, "shares_of_the_lowest_empty_state_percent": {"Pa 5f": 99, "the rest": 1}}, "structure": {"cell": {"a": 8.453}, "sites": [["Rb", "2a", 0, 0, 0], ["Na", "6b", 0, 0.5, 0.5], ["Pa", "8c", 0.25, 0.25, 0.25], ["O", "24g", 0, 0.2009, 0.2938]], "relaxed_in": "r²SCAN", "starting_structure": "a calculated one from the Alexandria database"}, "ground_state": {"method": "r²SCAN", "program": "our DFT code", "energy_above_hull_meV_per_atom": 15, "magnetic_order": "none"}, "notes_on_the_results": {"notes": ["The highest energy at which Rb 4p holds most of the states is −8.91 eV, and the next band begins 4.85 eV above that."]}, "run_times": {"this_property": ["Our DFT code, r²SCAN single point with density of states (20 atoms, 5×5×5 k-mesh, 10×10×10 k-mesh for the density of states): 37 s on 16 vCPUs (Intel Xeon)."]}}